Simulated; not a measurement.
{"formula": "NaSrAlF6", "space_group": "Pna2_1", "property": "orbital make-up of the electronic states", "method": {"name": "r²SCAN, with Löwdin's projections of the states", "program": "our DFT code", "known_error": "In our tests on 61 crystals, our DFT code and VASP agreed within 0.05 eV on a centre and 1 point on a share nine times in ten, but another choice of orbitals often changes a share by 10 to 60% of itself, and typically moves a centre by 0.1 eV, or by 0.3 for an early metal's d and 0.7 for a metal's p."}, "notes": ["Our DFT code projects the states on free atoms' orbitals, made orthogonal by Löwdin's method, and our own script averages over energy, so counts and shares are approximate.", "A shell's centre is the mean energy of the middle 80% of its filled states, over all its element's atoms, and its marks are the means around their 10% and 90% points. Its count includes its share of the bonds, so a formally empty shell has one too.", "What a shell has below the lowest energy that is counted, as in the 2s bands of N, O and F, is left out, so its count can be short.", "Energies are from the valence-band top, and states are counted down to −12 eV. A shell may have gaps between its marks, so its centre is a mean and needn't be a level. Weight in a distant band can pull a mark far out, and the centre too.", "The shares of the highest filled and the lowest empty state are means over any states that are degenerate with them. Those within 0.3 eV can differ, since a flatter band nearby can outweigh that state.", "The empty d shell of Sr is projected on for the shares, and not for the counts.", "The d shell of Sr is wide enough to take in part of the neighbours' states, so its weight in the filled states can be too high.", "The remaining notes are on the crystal's structure and ground state.", "The gap of a halide in r²SCAN is typically 25 to 35% too narrow, by our tests."], "caution": "Some of these results are doubtful; see the notes after them.", "structure": {"cell": {"a": 18.163, "b": 5.28, "c": 9.414}, "sites": [["Na", "4a", 0.0672, 0.2334, 0], ["Na", "4a", 0.1864, 0.742, 0.096], ["Sr", "4a", 0.1135, 0.7422, 0.7303], ["Sr", "4a", 0.1352, 0.2408, 0.3669], ["Al", "4a", 0.0057, 0.7326, 0.1246], ["Al", "4a", 0.246, 0.2467, 0.9704], ["F", "4a", 0.0353, 0.0106, 0.5244], ["F", "4a", 0.037, 0.4542, 0.2185], ["F", "4a", 0.0602, 0.4773, 0.539], ["F", "4a", 0.0585, 0.1999, 0.7639], ["F", "4a", 0.0693, 0.6662, 0.9788], ["F", "4a", 0.0749, 0.9401, 0.1937], ["F", "4a", 0.1793, 0.0312, 0.9006], ["F", "4a", 0.1824, 0.3026, 0.1171], ["F", "4a", 0.189, 0.6898, 0.3311], ["F", "4a", 0.1901, 0.9651, 0.5562], ["F", "4a", 0.2107, 0.5191, 0.8774], ["F", "4a", 0.211, 0.4922, 0.5682]], "relaxed_in": "r²SCAN", "starting_structure": "a measured one from the Crystallography Open Database"}, "values": {"filled_shells": {"Al 3p": {"electrons_per_atom": 0.5, "centre_eV": -2.72, "lower_mark_eV": -3.0, "upper_mark_eV": -1.7}, "F 2p": {"electrons_per_atom": 5.7, "centre_eV": -1.4, "lower_mark_eV": -3.1, "upper_mark_eV": -0.3}}, "shares_within_0.3_eV_of_the_valence_band_top_percent": {"F 2p": 99, "the rest": 1}, "shares_within_0.3_eV_of_the_conduction_band_bottom_percent": {"Sr 4d": 4, "F 2p": 2, "Al 3p": 1, "the rest": 94}, "shares_of_the_highest_filled_state_percent": {"F 2p": 99}, "shares_of_the_lowest_empty_state_percent": {"Sr 4d": 3, "the rest": 97}}, "ground_state": {"method": "r²SCAN", "program": "our DFT code", "energy_above_hull_meV_per_atom": 0, "magnetic_order": "none"}, "notes_on_the_results": {"notes": ["The rest of the states lies in shells that aren't named, such as most elements' outer s, or in no orbital, as between the atoms. At the conduction-band bottom it is so large that the named shells are a poor description. Most metals' empty p shells aren't projected on, so their neighbours' counts and shares take in part of that weight."]}, "run_times": {"this_property": ["Our DFT code, r²SCAN single point with density of states, 2 runs (72 atoms, 45 k-points, 198-point k-mesh for the density of states): 5.1 to 16 min each on 16 vCPUs.", "Of these, the runs added for the analysis of the shells (methods run: r²SCAN) used 4.2 vCPU-hours.", "Of these, the runs added for the analysis of the band edges (methods run: r²SCAN) used 81 vCPU-minutes.", "A calculation may also rest on runs that weren't added for it."]}}